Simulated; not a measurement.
{"formula": "Mn3Fe3Ga2", "space_group": "Pmmm", "property": "surface energy and work function", "of": {"face": "(0 1 0)", "terminations": ["MnFeGa2, with Mn2Fe2 at 1.84 Å beneath it as cut", "Mn2Fe2, with MnFeGa2 at 1.84 Å beneath it as cut"]}, "method": {"name": "r²SCAN on a slab", "program": "dft", "known_error": "In our r²SCAN tests on four faces of Fe and Ni, work functions were 0.25 to 1.0 eV too low, and Fe's mean surface energy matched measurement; other magnets' are untested."}, "notes": ["The slab was started in the crystal's magnetic order, and no other was tried at the face.", "The surface stress is rough: in our test on one face of a metal, it went from 0.8 to 1.9 N/m with the mesh and the thickness.", "The moments are sizes, for each element's outermost atoms, however deep those lie. Each is within a sphere whose radius is about 0.4 of its atom's shortest bond, so a change in that bond at the face changes the value by that alone.", "The slab's two sides differ, so its energy and stress are their means, and any pair of numbers is in the order of the terminations.", "The slab is bare and stoichiometric. A learned potential (PET-OMat) chose its cut and starting positions, from which r²SCAN relaxed it, with its middle held. A reconstruction may have been missed, and no other thickness was tried.", "The remaining notes are on the crystal's structure and ground state.", "r²SCAN puts the magnetic metals Cr, Fe and Co too low in energy beside many of their compounds, so one that has been made can seem unstable, most of all where that element is among its competing phases.", "r²SCAN can give a metal moments that are too large, or that the real one lacks, and can choose the wrong order.", "r²SCAN's large moments on Mn made several metals' volumes over 5% too large in our tests."], "caution": "The crystal's structure or ground state is in some doubt; see the notes after the results.", "values": {"mean_surface_energy_J_per_m2": 1.89, "work_function_eV": [4.21, 4.0], "mean_tensile_surface_stress_averaged_over_directions_N_per_m": 1.4, "outer_atoms_move_out_from_slab_middle_A": [{"Mn": 0.06, "Fe": -0.17, "Ga": -0.02}, {"Mn": 0.1, "Fe": -0.15}], "moment_within_spheres_of_topmost_atoms_μB": [{"Mn": 3.87, "Fe": 2.85}, {"Mn": 3.98, "Fe": 2.83}], "their_moment_within_spheres_in_the_crystal_μB": [{"Mn": 3.41, "Fe": 2.76}, {"Mn": 3.38, "Fe": 2.71}]}, "structure": {"cell": {"a": 3.623, "b": 3.679, "c": 7.839}, "sites": [["Mn", "1a", 0, 0, 0], ["Mn", "2r", 0, 0.5, 0.2541], ["Fe", "1c", 0, 0, 0.5], ["Fe", "1f", 0.5, 0.5, 0], ["Fe", "1h", 0.5, 0.5, 0.5], ["Ga", "2s", 0.5, 0, 0.2519]], "relaxed_in": "r²SCAN", "starting_structure": "a calculated one from the Alexandria database", "slab": {"atoms": 48, "thickness_A": 11.0, "surface_cell": {"a": 3.62, "b": 15.68, "gamma": 90.0}}}, "ground_state": {"method": "r²SCAN", "program": "dft", "energy_above_hull_meV_per_atom": 35, "magnetic_order": "antiferromagnetic"}, "notes_on_the_results": {"notes": ["The cut breaks 14.1 Fe–Ga (2.65 to 2.73 Å), 14.1 Mn–Fe (2.58 to 2.67 Å), 14.1 Mn–Ga (2.58 Å), 7.0 Fe–Fe (2.58 Å) and 7.0 Mn–Mn (2.69 to 2.73 Å) bonds per nm², for the two new faces together.", "The remaining notes are on the crystal's structure and ground state.", "In its magnetic order, a distortion shifts atoms by up to 0.02 Å, which is averaged out in the structure that is given."]}, "run_times": {"this_property": ["The learned potential PET-OMat, first guess at the structure, which DFT may not use (16 atoms): 8 s on 4 vCPUs (AMD EPYC).", "The learned potential PET-OMat, screening and relaxations of candidate slabs, 3 runs (at most 96 atoms): from 35 s (1 face) to 2.0 min (12 faces) on 16 vCPUs (AMD EPYC), summing to 3.2 min.", "r²SCAN relaxation in a fixed cell, 4 runs (spin-polarised, cell with vacuum, 5 steps): from 38 s (16 atoms, 100 k-points) to 5.4 min (80 atoms, 14 k-points) on 16 vCPUs, summing to 9.2 min.", "r²SCAN single point, 7 runs (spin-polarised): from 53 s (16 atoms, 1,125 k-points) to 9.5 min (80 atoms, 33 k-points, cell with vacuum) on 16 vCPUs (Intel Xeon), summing to 25 min.", "Together these used 10 vCPU-hours.", "These runs were for 4 cuts of its faces together."]}}